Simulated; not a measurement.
{"formula": "LiSrSnN", "space_group": "I4mm", "property": "optical response and colour of a metal", "method": {"name": "r²SCAN", "program": "dft", "known_error": "In our tests on 21 metals, its reflectance near 633 nm missed the measured one by 4 percentage points in the median, but by 19 to 28 in copper, TiN and AuAl₂, and in an earlier test by 38 in VN."}, "notes": ["The spectrum is that of independent particles, without local fields or spin–orbit coupling. The free electrons' damping isn't calculated, but taken as 0.1 eV. The transitions between bands are smeared by 0.1 eV, and their lifetimes, which would smooth peaks and dips, are left out.", "A reflectance is a flat surface's at normal incidence, and the colour is that of its mirror reflection in daylight. They and ε are means over polarisations. The film is free-standing and has that mean ε, and the sunlight is AM1.5G. The sphere is far smaller than the wavelength, and a value for a range is a mean over photon energy. The dip is the lowest clear local minimum from 390 to 750 nm, and its place is only rough.", "The lowest plasmon is taken as the first energy at which ε₁ rises through zero with an ε₂ under 2, or under 5 if that zero is sharp. The strongest peak of energy loss can lie far higher."], "values": {"unscreened_plasma_energy_of_free_electrons_eV": 4.36, "least_unscreened_plasma_energy_over_polarisations_eV": 1.52, "polarisation_of_plasmon_and_onset": "across c", "lowest_plasmon_eV": 2.13, "interband_onset_eV": null, "width_of_clear_window_above_plasmon_eV": 0.0, "reflectance_percent": {"450 nm": 37, "550 nm": 26, "633 nm": 43, "650 nm": 46}, "permittivity_at_633_nm": {"ε1": 1.9, "ε2": 2.5}, "dip_in_reflectance": {"wavelength_nm": 560, "reflectance_percent": 24}, "interband_ε2": {"0.5 eV": 10, "0.75 eV": 14, "1 eV": 8.8, "1.25 eV": 4.9, "1.5 eV": 3.4, "2 eV": 2.3, "3 eV": 6.2, "5 eV": 7.4}, "colour_CIELAB": {"L*": 62, "a*": 10, "b*": -8, "C*": 13}, "sunlight_absorbed_by_an_opaque_piece_percent": 50, "daylight_through_a_10_nm_film_percent": 61, "width_of_hyperbolic_range_eV": 1.31, "absorption_of_a_small_sphere_in_water_um2_per_um3": {"400 to 700 nm": 29, "700 to 1350 nm": 8.4}, "mean_interband_ε2_from_800_to_2500_nm": 8.5}, "structure": {"cell": {"a": 3.807, "c": 10.976}, "sites": [["Li", "2a", 0, 0, 0], ["Sr", "2a", 0, 0, 0.329], ["Sn", "2a", 0, 0, 0.6361], ["N", "2a", 0, 0, 0.8244]], "relaxed_in": "r²SCAN", "starting_structure": "a guess, made by putting other elements into another crystal's structure, and relaxing or resizing it with learned potentials"}, "ground_state": {"method": "r²SCAN", "program": "dft", "energy_above_hull_meV_per_atom": 5, "magnetic_order": "none"}, "notes_on_the_results": {"notes": ["The free electrons' plasma energy is 4.36 eV (5.2 across c and 1.5 along c). The plasmon is given for light polarised across c, where the crystal conducts best. With the transitions between bands, the lowest plasmon lies at 2.13 eV, where that polarisation's ε₁ rises through zero and ε₂, with the free electrons' part, is 2.8. With such a loss a zero counts only if its width is under a fifth of its energy, and this one's width is 0.33 eV. By axis, the lowest plasmons are: 2.13 eV across c and none under 8 eV (a zero at 0.45 eV is too damped) along c.", "Up to 8 eV, the mean ε₂ of the transitions between bands has local peaks of 14 at 0.7 eV, 7.9 at 2.5 eV and 7.7 at 4.9 eV. For light polarised across c, the ε₂ of the transitions between bands is already over 1 at 0.3 eV, the lowest energy that is looked at, so no onset is given. It is over 1 at the plasmon, so no clear window, in which it would stay under 1, opens there.", "At 633 nm, by axis, ε is −2.5 + 2.9i across c and 11 + 1.9i along c. Depending on the polarisation, it reflects 50% across c and 29% along c, a contrast of 21 points.", "Between 0.5 and 5 eV, a small sphere of it in water absorbs with its most prominent peak at 1.91 eV, where its cross-section for each volume is 46 μm² per μm³ and ε is −3.1 + 2.9i for the polarisation that absorbs most. By 5 eV that cross-section has risen further, to 58. The sphere's plasmon needs ε₁ near −3.5 and a small ε₂.", "From 0.61 eV to 1.92 eV the crystal is hyperbolic: ε₁ is negative for one polarisation and positive for another, and in both larger in size than ε₂. The loss matters least at 1.28 eV, where ε is −16 + 6.9i across c and 8.1 + 2.8i along c. Its lower end is set by the positive ε₁, and just beyond it ε is 4.0 + 4.0i along c. Its upper end is set by the negative ε₁, and just beyond it ε is −2.9 + 2.9i across c."]}, "run_times": {"this_property": ["r²SCAN single point with independent-particle optics (4 atoms, 800 k-points, 400-point k-mesh for the optics, 46 bands, k·p interpolation between the k-points): 28 s on 4 vCPUs (Intel Xeon)."]}}